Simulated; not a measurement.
{"series": "Core levels after adsorption of CH2 on the close-packed faces of bare metals", "what_changes": "the metal", "about": "These values are gathered from the members' own records, and the series may have further members that aren't given here. A pair of members is compared in the methods that have both. The methods disagree on it if two put it in opposite orders, each by more than any stated margin, and it's otherwise too close to tell if one is within that margin. Signs are counted likewise. A percentage is null where the mean size is within the margin. Agreement between methods doesn't show that they're right.", "quantities": [{"quantity": "C 1s binding energy from the Fermi level, in eV", "methods_and_checks": ["Plane-wave PAW DFT in VASP 6.6.1, as the difference of total energies with and without a core hole, corrected on a surface for the hole's periodic images. Each functional takes the same structure, which r²SCAN+rVV10 in our DFT code relaxed, mostly from a learned potential's proposal. Each element's binding energies are tied to one measured line, so the functionals' agreement on their size shows little, and it's their changes between members that test them. The runs have a frozen core, and on our test molecules r²SCAN's 2p shifts of Al, Si, P and S were on average 6 to 7% larger than all-electron PySCF's, by up to 0.6 eV, and some metals' were off by as large a share or more. A small shift whose initial- and final-state parts nearly cancel can be off by a larger one. A member with unlike atoms of an element gives the sort that its note names. Unless the quantity names an element, that atom can be of another element from one member to the next, as the one that binds comes first. Outside metals each face has its own zero, its vacuum level, so a change of binding energy between faces includes that of their potentials, and spectra wouldn't show it as it stands. Members can differ in their site and coverage, and their own records have the known errors."], "members": [{"member": "bare Cu(111)", "note": "1s of C in CH2, bonded to 2 H, and to 3 Cu of the surface", "r²SCAN": 282.57, "RPBE": 282.72, "PBEsol": 282.86}, {"member": "bare Mo(110)", "note": "1s of C in CH2, bonded to 2 H, and to 3 Mo of the surface", "r²SCAN": 283.35, "RPBE": 283.46, "PBEsol": 283.59}, {"member": "bare Ru(0001)", "note": "1s of C in CH2, bonded to 2 H, and to 3 Ru of the surface", "r²SCAN": 283.5, "RPBE": 283.6, "PBEsol": 283.71}, {"member": "bare Rh(111)", "note": "1s of C in CH2, bonded to 2 H, and to 3 Rh of the surface", "r²SCAN": 283.64, "RPBE": 283.74, "PBEsol": 283.86}, {"member": "bare Ir(111)", "note": "1s of C in CH2, bonded to 2 H, and to 2 Ir of the surface", "r²SCAN": 282.98, "RPBE": 283.09, "PBEsol": 283.18}], "agreement": {"margin": 0.1, "all methods": {"on_each_member's_sign": {"agree": 5, "disagree": 0}, "on_each_pair's_order": {"agree": 10, "disagree": 0}}, "RPBE against r²SCAN": {"on_each_member's_sign": {"agree": 5, "disagree": 0}, "on_each_pair's_order": {"agree": 10, "disagree": 0}, "mean_difference": 0.114, "mean_absolute_difference_as_percent_of_the_mean_size": 0.0, "mean_absolute_difference_in_changes_between_members_as_percent_of_their_mean_size": 4.1}, "PBEsol against r²SCAN": {"on_each_member's_sign": {"agree": 5, "disagree": 0}, "on_each_pair's_order": {"agree": 10, "disagree": 0}, "mean_difference": 0.232, "mean_absolute_difference_as_percent_of_the_mean_size": 0.1, "mean_absolute_difference_in_changes_between_members_as_percent_of_their_mean_size": 7.9}}}, {"quantity": "shift from the substrate's own line, of a surface atom that the species has changed, in eV", "methods_and_checks": ["Plane-wave PAW DFT in VASP 6.6.1, as the difference of total energies with and without a core hole, corrected on a surface for the hole's periodic images. Each functional takes the same structure, which r²SCAN+rVV10 in our DFT code relaxed, mostly from a learned potential's proposal. Each element's binding energies are tied to one measured line, so the functionals' agreement on their size shows little, and it's their changes between members that test them. The runs have a frozen core, and on our test molecules r²SCAN's 2p shifts of Al, Si, P and S were on average 6 to 7% larger than all-electron PySCF's, by up to 0.6 eV, and some metals' were off by as large a share or more. A small shift whose initial- and final-state parts nearly cancel can be off by a larger one. A member with unlike atoms of an element gives the sort that its note names. Unless the quantity names an element, that atom can be of another element from one member to the next, as the one that binds comes first. Outside metals each face has its own zero, its vacuum level, so a change of binding energy between faces includes that of their potentials, and spectra wouldn't show it as it stands. Members can differ in their site and coverage, and their own records have the known errors."], "members": [{"member": "bare Cu(111)", "note": "2p3/2 of surface Cu bonded to 9 Cu, and to C of the species", "r²SCAN": -0.09, "RPBE": -0.08, "PBEsol": -0.07}, {"member": "bare Mo(110)", "note": "3d5/2 of surface Mo bonded to 10 Mo, and to C of the species", "r²SCAN": -0.12, "RPBE": -0.14, "PBEsol": -0.13}, {"member": "bare Ru(0001)", "note": "3d5/2 of surface Ru bonded to 9 Ru, and to C of the species", "r²SCAN": -0.24, "RPBE": -0.24, "PBEsol": -0.23}, {"member": "bare Rh(111)", "note": "3d5/2 of surface Rh bonded to 9 Rh, and to C of the species", "r²SCAN": -0.13, "RPBE": -0.16, "PBEsol": -0.17}, {"member": "bare Ir(111)", "note": "4f7/2 of surface Ir bonded to 9 Ir, and to C of the species", "r²SCAN": -0.29, "RPBE": -0.29, "PBEsol": -0.29}], "agreement": {"margin": 0.1, "all methods": {"on_each_member's_sign": {"agree": 4, "disagree": 0, "too_close_to_tell": 1}, "on_each_pair's_order": {"agree": 4, "disagree": 0, "too_close_to_tell": 6}}, "RPBE against r²SCAN": {"on_each_member's_sign": {"agree": 4, "disagree": 0, "too_close_to_tell": 1}, "on_each_pair's_order": {"agree": 4, "disagree": 0, "too_close_to_tell": 6}, "mean_difference": -0.008, "mean_absolute_difference_as_percent_of_the_mean_size": 6.9, "mean_absolute_difference_in_changes_between_members_as_percent_of_their_mean_size": 19.2}, "PBEsol against r²SCAN": {"on_each_member's_sign": {"agree": 4, "disagree": 0, "too_close_to_tell": 1}, "on_each_pair's_order": {"agree": 4, "disagree": 0, "too_close_to_tell": 6}, "mean_difference": -0.004, "mean_absolute_difference_as_percent_of_the_mean_size": 9.2, "mean_absolute_difference_in_changes_between_members_as_percent_of_their_mean_size": 26.9}}}]}